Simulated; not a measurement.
{"reaction": "TiH3 → TiH2 + H", "what": "Loss of H from titanium trihydride as a radical, in the gas", "about": "Each species is calculated as one uncharged molecule in vacuum, in its lowest form found, whatever its form in a real solid, liquid or vapour. Molecules are chosen to fill series, and some have never been made.", "series": ["Loss of H from MH3 as a radical, in the gas", "Loss of X from TiX3 as a radical, in the gas", "Loss of H from TiHₙ as a radical, in the gas"], "method": {"program": "The DFT code, in Gaussian basis sets, with all electrons and scalar relativity (X2C).", "structures": "Shapes, conformers and spins were searched with the learned potential OrbMol-v2. The lowest few of each spin were then relaxed in PBE0-D3(BJ), which also gave the harmonic vibrations. That used x2c-TZVPPall on C and H, and the energies' basis on other atoms.", "energies": "Single points on those structures, each with a search for lower electronic states, in x2c-TZVPPall (quadruple zeta from K on) with added diffuse functions, and with no counterpoise correction. Open shells are unrestricted, and so is a singlet where that lowers it. Each species has the spin that is lowest in ωB97M-V, which is the main method. ωB97M(2) is a double hybrid. Its second-order term can fail badly for a partly filled d shell, above all in the first row.", "CCSD(T)": "On restricted Hartree–Fock orbitals, in x2c-TZVPPall, plus MP2's change on going to x2c-QZVPPall with added diffuse functions. Hf to Hg instead have cc-pwCVTZ-PP and cc-pwCVQZ-PP, with core potentials. The valence is correlated, with any shells just under it, and the rest is frozen. It isn't extrapolated to a complete basis.", "thermal_terms": "An ideal gas at 1 bar, of rigid rotors with PBE0-D3(BJ)'s unscaled harmonic vibrations. The entropy of modes under about 100 cm⁻¹ is damped by Grimme's formula. Only one conformer counts, so entropies and free energies of floppy molecules are rough. All the methods share these terms, and the spin–orbit shift.", "charges_and_bond_orders": "Intrinsic charges and spin populations come from the DFT code's own form of intrinsic atomic orbitals, and bond orders are Wiberg–Mayer indices in similar orbitals.", "spin_orbit_coupling": "Only degenerate radicals' first-order lowering is counted, from their PBE0 orbitals, or for a free atom from the DFT code's built-in PBE atom."}, "check_against_measurements": "This reaction counts as unchecked, as the check had too few cases like it. On 30 measured transition metals' bond enthalpies (nearly all to F, Cl or methyl, and none of them to Zr or Hf), ωB97M-V is off by a mean of 18 kJ/mol (4.8%), and passes the marks that were set beforehand.", "check_of_the_search": "Of 139 random reactions that were searched again, with 2.5 times the effort and other random starts, 0 of 263 species and 2 of 32 saddles came out over 4 kJ/mol lower. The largest fall in a barrier was 41 kJ/mol (13%). The reaction enthalpies moved by a mean of 0.1 kJ/mol (0.04%). That leaves out 1 whose repeat hadn't ended.", "products_less_reactants": {"enthalpy_at_298_K_kJ_per_mol": {"ωB97M-V": 248.4, "PBE0-D3(BJ)": 237.2, "r²SCAN-D4": 248.2, "ωB97M(2)": 249.9, "CCSD(T)": 261.8}, "agreement": "The 5 values agree on its sign. They span 25 kJ/mol, or 10% of ωB97M-V's.", "its_parts_kJ_per_mol": {"ωB97M-V electronic energy": 260.5, "spin–orbit shift": 0.0, "PBE0-D3(BJ) zero-point energy": -16.5, "heating to 298 K": 4.3}, "PBE0-D3(BJ)_entropy_at_298_K_J_per_mol_K": 109, "ωB97M-V_Gibbs_energy_at_1_bar_kJ_per_mol": {"298 K": 216, "500 K": 193, "700 K": 170}, "D3(BJ)_dispersion's_part_of_PBE0's_value_kJ_per_mol": 1.2}, "the_broken_bond_in_PBE0-D3(BJ)": {"ligand": "H", "distances_Å": {"Ti–H": 1.731}, "bond_order": 0.86, "relaxed_force_constant_N_per_m": 162, "ligand's_intrinsic_charge_e": -0.37, "ligand's_Bader_charge_e": -0.55, "electronic_energy_to_part_the_unrelaxed_fragments_kJ_per_mol": 250, "their_relaxation_afterwards_kJ_per_mol": {"the rest": -1, "the ligand": 0}}, "ceilings_on_the_rate": {"method": "A rough ceiling, as no path was searched: the equilibrium constant, times the rate at which the two products would rejoin if every collision of hard spheres 5 Å across did so, and at most kT/h. A barrier to rejoining, a change of spin or the need to line up makes the real rate lower, perhaps by powers of ten. It's the forward rate alone, in the high-pressure limit, so a small molecule at a reactor's pressure can be far slower, and a surface far faster. The rates aren't checked against measurements, and an error of 10 kJ/mol changes one 8-fold at 300 °C. The methods share their entropies, whose error can be tenfold too, and isn't in the spread.", "200 °C": {"log10_of_the_rate_per_s": {"ωB97M-V": -11.1, "PBE0-D3(BJ)": -9.8, "r²SCAN-D4": -11.1, "ωB97M(2)": -11.3, "CCSD(T)": -12.6}, "spread_across_methods_in_powers_of_ten": 2.7, "in_ωB97M-V": {"set_by": "the products' parting", "ΔH_kJ_per_mol": 250, "log10_of_the_prefactor_of_exp(−ΔH/RT)_per_s": 16.5}}, "300 °C": {"log10_of_the_rate_per_s": {"ωB97M-V": -6.3, "PBE0-D3(BJ)": -5.3, "r²SCAN-D4": -6.3, "ωB97M(2)": -6.4, "CCSD(T)": -7.5}, "spread_across_methods_in_powers_of_ten": 2.2, "in_ωB97M-V": {"set_by": "the products' parting", "ΔH_kJ_per_mol": 250, "log10_of_the_prefactor_of_exp(−ΔH/RT)_per_s": 16.5}}, "400 °C": {"log10_of_the_rate_per_s": {"ωB97M-V": -2.9, "PBE0-D3(BJ)": -2.1, "r²SCAN-D4": -2.9, "ωB97M(2)": -3.1, "CCSD(T)": -4.0}, "spread_across_methods_in_powers_of_ten": 1.9, "in_ωB97M-V": {"set_by": "the products' parting", "ΔH_kJ_per_mol": 251, "log10_of_the_prefactor_of_exp(−ΔH/RT)_per_s": 16.5}}}, "species": [{"species": "TiH3", "name": "titanium trihydride", "formula": "H3Ti", "spin": "doublet", "⟨S²⟩_in_ωB97M-V": 0.758, "starts_relaxed": {"by the learned potential": 16, "by DFT, until clearly higher": 5}, "in_PBE0-D3(BJ)": {"bonds_to_the_centre": [{"ligand": "H", "count": 3, "distances_Å": {"Ti–H": 1.73}, "bond_order": 0.86, "relaxed_force_constant_N_per_m": 162, "ligand's_intrinsic_charge_e": -0.37}], "angles_degrees": {"H–Ti–H": [119]}, "centre's_charge_e": {"intrinsic": 1.12, "Bader": 1.64}, "centre's_intrinsic_spin_population": 1.16, "dipole_moment_D": 1.04, "highest_filled_level_eV": -6.74, "orbital_gap_eV": 4.25, "zero_point_energy_kJ_per_mol": 39.0, "entropy_at_298_K_J_per_mol_K": 233, "strongest_harmonic_infrared_bands_[cm⁻¹,km/mol]": [[162, 418], [656, 168], [1670, 1210], [1705, 9]], "atoms_Å": "Ti 0.000 0.000 0.000; H -0.281 0.988 -1.392; H -1.145 0.041 1.296; H 1.613 -0.534 0.330"}}, {"species": "TiH2", "name": "titanium dihydride", "formula": "H2Ti", "spin": "triplet", "⟨S²⟩_in_ωB97M-V": 2.01, "spins_tried": ["singlet", "triplet"], "electronic_energies_of_other_low_spins_over_this_one_kJ_per_mol": {"broken-symmetry singlet (a mixture of spins, with ⟨S²⟩ = 1.00 in ωB97M-V)": {"ωB97M-V": 35.0, "PBE0-D3(BJ)": 38.3, "r²SCAN-D4": 41.9, "ωB97M(2)": 37.0}}, "starts_relaxed": {"by the learned potential": 18, "by DFT, until clearly higher": 6}, "in_PBE0-D3(BJ)": {"bonds_to_the_centre": [{"ligand": "H", "count": 2, "distances_Å": {"Ti–H": 1.756}, "bond_order": 0.81, "relaxed_force_constant_N_per_m": 146, "ligand's_intrinsic_charge_e": -0.41}], "angles_degrees": {"H–Ti–H": [123]}, "centre's_charge_e": {"intrinsic": 0.82, "Bader": 1.18}, "centre's_intrinsic_spin_population": 2.16, "dipole_moment_D": 3.08, "highest_filled_level_eV": -5.61, "orbital_gap_eV": 3.78, "zero_point_energy_kJ_per_mol": 22.5, "entropy_at_298_K_J_per_mol_K": 227, "strongest_harmonic_infrared_bands_[cm⁻¹,km/mol]": [[566, 126], [1592, 659], [1603, 231]], "atoms_Å": "Ti 0.000 0.000 0.000; H 1.676 0.519 0.073; H -1.216 0.831 -0.958"}}, {"species": "H", "name": "hydrogen atom", "formula": "H", "smiles": "[H]", "spin": "doublet", "⟨S²⟩_in_ωB97M-V": 0.75}], "run_times": ["search over shapes, conformers and spins, with the learned potential OrbMol-v2, 2 runs (3 to 4 atoms): 13 to 23 s each on 4 vCPUs (AMD EPYC).", "PBE0-D3(BJ) relaxations and vibrations, in the DFT code, 3 runs (1 to 4 atoms): 4 to 316 s each on 4 vCPUs (AMD EPYC, Intel Xeon).", "single points in four functionals, with PBE0's charges and bond orders, in the DFT code, 4 runs (1 to 4 atoms): 7 to 83 s each on 4 vCPUs (AMD EPYC, Intel Xeon).", "CCSD(T) in a triple-zeta basis, and MP2 in a quadruple-zeta one, in the DFT code, 3 runs (1 to 4 atoms): 2 to 42 s each on 4 vCPUs (AMD EPYC).", "PBE0-D3(BJ) single points of the two unrelaxed fragments, in the DFT code (3 atoms): 10 s on 4 vCPUs (AMD EPYC)."]}